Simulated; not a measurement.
{"series": "the step X• + HCl → X–Cl + H (X is the site's own atom), at the dangling bonds in a stack of HfO₂ on Si(001)", "what_changes": "the site", "about": "These values are gathered from the members' own records, and the series may have further members that aren't given here. A pair of members is compared in the methods that have both. The methods disagree on it if two put it in opposite orders, each by more than any stated margin, and it's otherwise too close to tell if one is within that margin. Signs are counted likewise. A percentage is null where the mean size is within the margin. Agreement between methods doesn't show that they're right.", "quantities": [{"quantity": "the barrier from the start, in eV", "methods_and_checks": ["Plane-wave PAW DFT, with waves that fade out about a cutoff of 510 eV and end at 561, the one k-point (¼, ¼, ¼) and 0.01 eV of Gaussian smearing. A learned potential proposed each route, and r²SCAN and HSE06 each relaxed its ends and its elastic band, unless a member's note says otherwise. The other hybrids are single points on HSE06's path, and the other functionals on r²SCAN's. Each member has its own lowest route, so the partner atoms can differ, as well as what the series changes. A route has a start and an end. Each is this route's own local minimum, with the reactants or the products side by side, and their lowest form can lie well under it. A site alone was relaxed once from the clean stack's structure, with no search for lower forms. Against 10 measured activation energies of H₂'s reaction with dangling bonds and of the H's loss, with zero-point terms, HSE06 was 0.35 eV off on average (16% of their size). That missed our marks, but beat predicting no change between like cases. The others' mean misses were: HISS 0.36 eV (17%), r²SCAN 0.39 eV (18%). At the Si and Ge of a channel, its barriers counted from H₂ in the gas were on average 0.33 eV too low (21%), and its energies to free an H atom 0.48 eV too high (18%). Some of the measured barriers count from H₂ dissolved in the oxide, which could move that first error by 0.1 eV (6%) either way. Those are all in Si, SiGe, SiC or SiO₂, and no other material's, passivant's or step's energy was checked."], "members": [{"member": "a dangling bond on Si, backed by three Si, at H111, 0.6 Å into the Si from interface 1, the upper (001) face of Si under HfO₂", "note": "In HSE06 and r²SCAN the step between the relaxed ends differs from its name, as Si99–Si100 also breaks. In HSE06 and r²SCAN the H that is given off ends bonded to Si100 and Hf224, and not as a free atom. In r²SCAN the path passes a well of at least 0.22 eV, so it is more than one step, and only one of its tops was climbed. The two paths differ in whether Si100–H239 changes, so some of the functionals' spread may come from that.", "HSE06": 0.11, "HISS": 0.12, "LC-ωPBE": 0.12, "r²SCAN": 0.02, "r²SCAN+rVV10": 0.02, "RPBE": 0.0}, {"member": "a dangling bond on Si, backed by three Si, at H124, 0.7 Å into the Si from interface 2, the lower (001) face of Si under HfO₂", "note": "In HSE06 the step between the relaxed ends differs from its name, as Si6–Si7 also breaks. In HSE06 and r²SCAN the H that is given off ends bonded to Si6 and Hf169, and not as a free atom. In HSE06 the program warned that an end may lie above its minimum, which would make the barrier from it too low. In r²SCAN another route's end, with the products placed otherwise, lies 0.27 eV under this one's, so the barrier from there is that much higher. The two paths differ in whether Si6–Si7 changes, so some of the functionals' spread may come from that.", "HSE06": 0.14, "HISS": 0.19, "LC-ωPBE": 0.22, "r²SCAN": 0.04, "r²SCAN+rVV10": 0.04, "RPBE": 0.0}, {"member": "a dangling bond on Si, backed by two Si and one O, at H113, 0.4 Å into the Si from interface 1, the upper (001) face of Si under HfO₂", "note": "In HSE06 and r²SCAN the H that is given off ends bonded to Si93, and not as a free atom. In HSE06 the program warned that an end may lie above its minimum, which would make the barrier from it too low. In HSE06 the path from the end has to climb at least 1.64 eV out of a well past the top, which is more than its barrier. So no rate is given that way. In HSE06 the path passes a well of at least 1.64 eV, so it is more than one step, and only one of its tops was climbed. In HSE06 the path dips at least 1.64 eV under its start on that side of the top, so the barrier from that dip is higher. In HSE06 the path dips at least 0.24 eV under its end on that side of the top, so the barrier from that dip is higher. In r²SCAN the start reacted as it relaxed, so it was relaxed again with Si102–Cl238 held apart, at about a learned potential's distance. It is no minimum, and energies that count from it depend on that distance. In r²SCAN the program warned that the band's barrier is doubtful. In r²SCAN no point of the path is higher than its start, which stands for the top. In r²SCAN the path from the start has to climb at least 1.58 eV out of a well past the top, which is more than its barrier. So no rate is given that way. In r²SCAN the path passes a well of at least 1.58 eV, so it is more than one step, and only one of its tops was climbed. In r²SCAN the path dips at least 0.80 eV under its end on that side of the top, so the barrier from that dip is higher. In r²SCAN another route's end, with the products placed otherwise, lies 0.27 eV under this one's, so the barrier from there is that much higher. An H lies between its bonds at only one of HSE06's and r²SCAN's tops. So r²SCAN's zero-point terms may not suit the hybrids' barriers, and neither the hybrids' rates nor an isotope ratio is given.", "HSE06": 0.13, "HISS": 0.18, "LC-ωPBE": 0.26, "r²SCAN": 0.0, "r²SCAN+rVV10": 0.0, "RPBE": 0.0}], "agreement": {"margin": 0.05, "all methods": {"on_each_member's_sign": {"agree": 0, "disagree": 0, "too_close_to_tell": 3}, "on_each_pair's_order": {"agree": 0, "disagree": 0, "too_close_to_tell": 3}}, "HISS against HSE06": {"on_each_member's_sign": {"agree": 3, "disagree": 0}, "on_each_pair's_order": {"agree": 0, "disagree": 0, "too_close_to_tell": 3}, "mean_difference": 0.0367, "mean_absolute_difference_as_percent_of_the_mean_size": 28.9, "mean_absolute_difference_in_changes_between_members_as_percent_of_their_mean_size": null}, "LC-ωPBE against HSE06": {"on_each_member's_sign": {"agree": 3, "disagree": 0}, "on_each_pair's_order": {"agree": 0, "disagree": 0, "too_close_to_tell": 3}, "mean_difference": 0.0733, "mean_absolute_difference_as_percent_of_the_mean_size": 57.9, "mean_absolute_difference_in_changes_between_members_as_percent_of_their_mean_size": null}, "r²SCAN against HSE06": {"on_each_member's_sign": {"agree": 0, "disagree": 0, "too_close_to_tell": 3}, "on_each_pair's_order": {"agree": 0, "disagree": 0, "too_close_to_tell": 3}, "mean_difference": -0.107, "mean_absolute_difference_as_percent_of_the_mean_size": 84.2, "mean_absolute_difference_in_changes_between_members_as_percent_of_their_mean_size": null}, "r²SCAN+rVV10 against HSE06": {"on_each_member's_sign": {"agree": 0, "disagree": 0, "too_close_to_tell": 3}, "on_each_pair's_order": {"agree": 0, "disagree": 0, "too_close_to_tell": 3}, "mean_difference": -0.107, "mean_absolute_difference_as_percent_of_the_mean_size": 84.2, "mean_absolute_difference_in_changes_between_members_as_percent_of_their_mean_size": null}, "RPBE against HSE06": {"on_each_member's_sign": {"agree": 0, "disagree": 0, "too_close_to_tell": 3}, "on_each_pair's_order": {"agree": 0, "disagree": 0, "too_close_to_tell": 3}, "mean_difference": -0.127, "mean_absolute_difference_as_percent_of_the_mean_size": 100.0, "mean_absolute_difference_in_changes_between_members_as_percent_of_their_mean_size": null}}}, {"quantity": "the reverse barrier, in eV", "methods_and_checks": ["Plane-wave PAW DFT, with waves that fade out about a cutoff of 510 eV and end at 561, the one k-point (¼, ¼, ¼) and 0.01 eV of Gaussian smearing. A learned potential proposed each route, and r²SCAN and HSE06 each relaxed its ends and its elastic band, unless a member's note says otherwise. The other hybrids are single points on HSE06's path, and the other functionals on r²SCAN's. Each member has its own lowest route, so the partner atoms can differ, as well as what the series changes. A route has a start and an end. Each is this route's own local minimum, with the reactants or the products side by side, and their lowest form can lie well under it. A site alone was relaxed once from the clean stack's structure, with no search for lower forms. Against 10 measured activation energies of H₂'s reaction with dangling bonds and of the H's loss, with zero-point terms, HSE06 was 0.35 eV off on average (16% of their size). That missed our marks, but beat predicting no change between like cases. The others' mean misses were: HISS 0.36 eV (17%), r²SCAN 0.39 eV (18%). At the Si and Ge of a channel, its barriers counted from H₂ in the gas were on average 0.33 eV too low (21%), and its energies to free an H atom 0.48 eV too high (18%). Some of the measured barriers count from H₂ dissolved in the oxide, which could move that first error by 0.1 eV (6%) either way. Those are all in Si, SiGe, SiC or SiO₂, and no other material's, passivant's or step's energy was checked."], "members": [{"member": "a dangling bond on Si, backed by three Si, at H111, 0.6 Å into the Si from interface 1, the upper (001) face of Si under HfO₂", "note": "In HSE06 and r²SCAN the step between the relaxed ends differs from its name, as Si99–Si100 also breaks. In HSE06 and r²SCAN the H that is given off ends bonded to Si100 and Hf224, and not as a free atom. In r²SCAN the path passes a well of at least 0.22 eV, so it is more than one step, and only one of its tops was climbed. The two paths differ in whether Si100–H239 changes, so some of the functionals' spread may come from that.", "HSE06": 1.52, "HISS": 1.71, "LC-ωPBE": 1.75, "r²SCAN": 1.41, "r²SCAN+rVV10": 1.43, "RPBE": 1.21}, {"member": "a dangling bond on Si, backed by three Si, at H124, 0.7 Å into the Si from interface 2, the lower (001) face of Si under HfO₂", "note": "In HSE06 the step between the relaxed ends differs from its name, as Si6–Si7 also breaks. In HSE06 and r²SCAN the H that is given off ends bonded to Si6 and Hf169, and not as a free atom. In HSE06 the program warned that an end may lie above its minimum, which would make the barrier from it too low. In r²SCAN another route's end, with the products placed otherwise, lies 0.27 eV under this one's, so the barrier from there is that much higher. The two paths differ in whether Si6–Si7 changes, so some of the functionals' spread may come from that.", "HSE06": 1.14, "HISS": 1.25, "LC-ωPBE": 1.29, "r²SCAN": 1.09, "r²SCAN+rVV10": 1.08, "RPBE": 1.12}, {"member": "a dangling bond on Si, backed by two Si and one O, at H113, 0.4 Å into the Si from interface 1, the upper (001) face of Si under HfO₂", "note": "In HSE06 and r²SCAN the H that is given off ends bonded to Si93, and not as a free atom. In HSE06 the program warned that an end may lie above its minimum, which would make the barrier from it too low. In HSE06 the path from the end has to climb at least 1.64 eV out of a well past the top, which is more than its barrier. So no rate is given that way. In HSE06 the path passes a well of at least 1.64 eV, so it is more than one step, and only one of its tops was climbed. In HSE06 the path dips at least 1.64 eV under its start on that side of the top, so the barrier from that dip is higher. In HSE06 the path dips at least 0.24 eV under its end on that side of the top, so the barrier from that dip is higher. In r²SCAN the start reacted as it relaxed, so it was relaxed again with Si102–Cl238 held apart, at about a learned potential's distance. It is no minimum, and energies that count from it depend on that distance. In r²SCAN the program warned that the band's barrier is doubtful. In r²SCAN no point of the path is higher than its start, which stands for the top. In r²SCAN the path from the start has to climb at least 1.58 eV out of a well past the top, which is more than its barrier. So no rate is given that way. In r²SCAN the path passes a well of at least 1.58 eV, so it is more than one step, and only one of its tops was climbed. In r²SCAN the path dips at least 0.80 eV under its end on that side of the top, so the barrier from that dip is higher. In r²SCAN another route's end, with the products placed otherwise, lies 0.27 eV under this one's, so the barrier from there is that much higher. An H lies between its bonds at only one of HSE06's and r²SCAN's tops. So r²SCAN's zero-point terms may not suit the hybrids' barriers, and neither the hybrids' rates nor an isotope ratio is given.", "HSE06": 0.83, "HISS": 0.97, "LC-ωPBE": 1.11, "r²SCAN": 0.89, "r²SCAN+rVV10": 0.88, "RPBE": 0.67}], "agreement": {"margin": 0.05, "all methods": {"on_each_member's_sign": {"agree": 3, "disagree": 0}, "on_each_pair's_order": {"agree": 3, "disagree": 0}}, "HISS against HSE06": {"on_each_member's_sign": {"agree": 3, "disagree": 0}, "on_each_pair's_order": {"agree": 3, "disagree": 0}, "mean_difference": 0.147, "mean_absolute_difference_as_percent_of_the_mean_size": 12.6, "mean_absolute_difference_in_changes_between_members_as_percent_of_their_mean_size": 11.6}, "LC-ωPBE against HSE06": {"on_each_member's_sign": {"agree": 3, "disagree": 0}, "on_each_pair's_order": {"agree": 3, "disagree": 0}, "mean_difference": 0.22, "mean_absolute_difference_as_percent_of_the_mean_size": 18.9, "mean_absolute_difference_in_changes_between_members_as_percent_of_their_mean_size": 18.8}, "r²SCAN against HSE06": {"on_each_member's_sign": {"agree": 3, "disagree": 0}, "on_each_pair's_order": {"agree": 3, "disagree": 0}, "mean_difference": -0.0333, "mean_absolute_difference_as_percent_of_the_mean_size": 6.3, "mean_absolute_difference_in_changes_between_members_as_percent_of_their_mean_size": 24.6}, "r²SCAN+rVV10 against HSE06": {"on_each_member's_sign": {"agree": 3, "disagree": 0}, "on_each_pair's_order": {"agree": 3, "disagree": 0}, "mean_difference": -0.0333, "mean_absolute_difference_as_percent_of_the_mean_size": 5.7, "mean_absolute_difference_in_changes_between_members_as_percent_of_their_mean_size": 20.3}, "RPBE against HSE06": {"on_each_member's_sign": {"agree": 3, "disagree": 0}, "on_each_pair's_order": {"agree": 3, "disagree": 0}, "mean_difference": -0.163, "mean_absolute_difference_as_percent_of_the_mean_size": 14.0, "mean_absolute_difference_in_changes_between_members_as_percent_of_their_mean_size": 42.0}}}, {"quantity": "the reaction energy, in eV", "methods_and_checks": ["Plane-wave PAW DFT, with waves that fade out about a cutoff of 510 eV and end at 561, the one k-point (¼, ¼, ¼) and 0.01 eV of Gaussian smearing. A learned potential proposed each route, and r²SCAN and HSE06 each relaxed its ends and its elastic band, unless a member's note says otherwise. The other hybrids are single points on HSE06's path, and the other functionals on r²SCAN's. Each member has its own lowest route, so the partner atoms can differ, as well as what the series changes. A route has a start and an end. Each is this route's own local minimum, with the reactants or the products side by side, and their lowest form can lie well under it. A site alone was relaxed once from the clean stack's structure, with no search for lower forms. Against 10 measured activation energies of H₂'s reaction with dangling bonds and of the H's loss, with zero-point terms, HSE06 was 0.35 eV off on average (16% of their size). That missed our marks, but beat predicting no change between like cases. The others' mean misses were: HISS 0.36 eV (17%), r²SCAN 0.39 eV (18%). At the Si and Ge of a channel, its barriers counted from H₂ in the gas were on average 0.33 eV too low (21%), and its energies to free an H atom 0.48 eV too high (18%). Some of the measured barriers count from H₂ dissolved in the oxide, which could move that first error by 0.1 eV (6%) either way. Those are all in Si, SiGe, SiC or SiO₂, and no other material's, passivant's or step's energy was checked."], "members": [{"member": "a dangling bond on Si, backed by three Si, at H111, 0.6 Å into the Si from interface 1, the upper (001) face of Si under HfO₂", "note": "In HSE06 and r²SCAN the step between the relaxed ends differs from its name, as Si99–Si100 also breaks. In HSE06 and r²SCAN the H that is given off ends bonded to Si100 and Hf224, and not as a free atom. In r²SCAN the path passes a well of at least 0.22 eV, so it is more than one step, and only one of its tops was climbed. The two paths differ in whether Si100–H239 changes, so some of the functionals' spread may come from that.", "HSE06": -1.41, "HISS": -1.59, "LC-ωPBE": -1.63, "r²SCAN": -1.4, "r²SCAN+rVV10": -1.4, "RPBE": -1.21}, {"member": "a dangling bond on Si, backed by three Si, at H124, 0.7 Å into the Si from interface 2, the lower (001) face of Si under HfO₂", "note": "In HSE06 the step between the relaxed ends differs from its name, as Si6–Si7 also breaks. In HSE06 and r²SCAN the H that is given off ends bonded to Si6 and Hf169, and not as a free atom. In HSE06 the program warned that an end may lie above its minimum, which would make the barrier from it too low. In r²SCAN another route's end, with the products placed otherwise, lies 0.27 eV under this one's, so the barrier from there is that much higher. The two paths differ in whether Si6–Si7 changes, so some of the functionals' spread may come from that.", "HSE06": -1.0, "HISS": -1.06, "LC-ωPBE": -1.06, "r²SCAN": -1.05, "r²SCAN+rVV10": -1.04, "RPBE": -1.12}, {"member": "a dangling bond on Si, backed by two Si and one O, at H113, 0.4 Å into the Si from interface 1, the upper (001) face of Si under HfO₂", "note": "In HSE06 and r²SCAN the H that is given off ends bonded to Si93, and not as a free atom. In HSE06 the program warned that an end may lie above its minimum, which would make the barrier from it too low. In HSE06 the path from the end has to climb at least 1.64 eV out of a well past the top, which is more than its barrier. So no rate is given that way. In HSE06 the path passes a well of at least 1.64 eV, so it is more than one step, and only one of its tops was climbed. In HSE06 the path dips at least 1.64 eV under its start on that side of the top, so the barrier from that dip is higher. In HSE06 the path dips at least 0.24 eV under its end on that side of the top, so the barrier from that dip is higher. In r²SCAN the start reacted as it relaxed, so it was relaxed again with Si102–Cl238 held apart, at about a learned potential's distance. It is no minimum, and energies that count from it depend on that distance. In r²SCAN the program warned that the band's barrier is doubtful. In r²SCAN no point of the path is higher than its start, which stands for the top. In r²SCAN the path from the start has to climb at least 1.58 eV out of a well past the top, which is more than its barrier. So no rate is given that way. In r²SCAN the path passes a well of at least 1.58 eV, so it is more than one step, and only one of its tops was climbed. In r²SCAN the path dips at least 0.80 eV under its end on that side of the top, so the barrier from that dip is higher. In r²SCAN another route's end, with the products placed otherwise, lies 0.27 eV under this one's, so the barrier from there is that much higher. An H lies between its bonds at only one of HSE06's and r²SCAN's tops. So r²SCAN's zero-point terms may not suit the hybrids' barriers, and neither the hybrids' rates nor an isotope ratio is given.", "HSE06": -0.69, "HISS": -0.79, "LC-ωPBE": -0.84, "r²SCAN": -0.89, "r²SCAN+rVV10": -0.88, "RPBE": -0.67}], "agreement": {"margin": 0.05, "all methods": {"on_each_member's_sign": {"agree": 3, "disagree": 0}, "on_each_pair's_order": {"agree": 3, "disagree": 0}}, "HISS against HSE06": {"on_each_member's_sign": {"agree": 3, "disagree": 0}, "on_each_pair's_order": {"agree": 3, "disagree": 0}, "mean_difference": -0.113, "mean_absolute_difference_as_percent_of_the_mean_size": 11.0, "mean_absolute_difference_in_changes_between_members_as_percent_of_their_mean_size": 16.7}, "LC-ωPBE against HSE06": {"on_each_member's_sign": {"agree": 3, "disagree": 0}, "on_each_pair's_order": {"agree": 3, "disagree": 0}, "mean_difference": -0.143, "mean_absolute_difference_as_percent_of_the_mean_size": 13.9, "mean_absolute_difference_in_changes_between_members_as_percent_of_their_mean_size": 22.2}, "r²SCAN against HSE06": {"on_each_member's_sign": {"agree": 3, "disagree": 0}, "on_each_pair's_order": {"agree": 3, "disagree": 0}, "mean_difference": -0.08, "mean_absolute_difference_as_percent_of_the_mean_size": 8.4, "mean_absolute_difference_in_changes_between_members_as_percent_of_their_mean_size": 29.2}, "r²SCAN+rVV10 against HSE06": {"on_each_member's_sign": {"agree": 3, "disagree": 0}, "on_each_pair's_order": {"agree": 3, "disagree": 0}, "mean_difference": -0.0733, "mean_absolute_difference_as_percent_of_the_mean_size": 7.7, "mean_absolute_difference_in_changes_between_members_as_percent_of_their_mean_size": 27.8}, "RPBE against HSE06": {"on_each_member's_sign": {"agree": 3, "disagree": 0}, "on_each_pair's_order": {"agree": 3, "disagree": 0}, "mean_difference": 0.0333, "mean_absolute_difference_as_percent_of_the_mean_size": 11.0, "mean_absolute_difference_in_changes_between_members_as_percent_of_their_mean_size": 44.4}}}, {"quantity": "the top's height over the separated reactants, with the site neutral, any molecule in the gas and any carrier at the band edge of Si, in eV", "methods_and_checks": ["Plane-wave PAW DFT, with waves that fade out about a cutoff of 510 eV and end at 561, the one k-point (¼, ¼, ¼) and 0.01 eV of Gaussian smearing. A learned potential proposed each route, and r²SCAN and HSE06 each relaxed its ends and its elastic band, unless a member's note says otherwise. The other hybrids are single points on HSE06's path, and the other functionals on r²SCAN's. Each member has its own lowest route, so the partner atoms can differ, as well as what the series changes. A route has a start and an end. Each is this route's own local minimum, with the reactants or the products side by side, and their lowest form can lie well under it. A site alone was relaxed once from the clean stack's structure, with no search for lower forms. Against 10 measured activation energies of H₂'s reaction with dangling bonds and of the H's loss, with zero-point terms, HSE06 was 0.35 eV off on average (16% of their size). That missed our marks, but beat predicting no change between like cases. The others' mean misses were: HISS 0.36 eV (17%), r²SCAN 0.39 eV (18%). At the Si and Ge of a channel, its barriers counted from H₂ in the gas were on average 0.33 eV too low (21%), and its energies to free an H atom 0.48 eV too high (18%). Some of the measured barriers count from H₂ dissolved in the oxide, which could move that first error by 0.1 eV (6%) either way. Those are all in Si, SiGe, SiC or SiO₂, and no other material's, passivant's or step's energy was checked."], "members": [{"member": "a dangling bond on Si, backed by three Si, at H111, 0.6 Å into the Si from interface 1, the upper (001) face of Si under HfO₂", "note": "In HSE06 and r²SCAN the step between the relaxed ends differs from its name, as Si99–Si100 also breaks. In HSE06 and r²SCAN the H that is given off ends bonded to Si100 and Hf224, and not as a free atom. In r²SCAN the path passes a well of at least 0.22 eV, so it is more than one step, and only one of its tops was climbed. The two paths differ in whether Si100–H239 changes, so some of the functionals' spread may come from that.", "HSE06": 1.48, "HISS": 1.49, "LC-ωPBE": 1.57, "r²SCAN": 1.09, "r²SCAN+rVV10": 0.78, "RPBE": 1.9}, {"member": "a dangling bond on Si, backed by three Si, at H124, 0.7 Å into the Si from interface 2, the lower (001) face of Si under HfO₂", "note": "In HSE06 the step between the relaxed ends differs from its name, as Si6–Si7 also breaks. In HSE06 and r²SCAN the H that is given off ends bonded to Si6 and Hf169, and not as a free atom. In HSE06 the program warned that an end may lie above its minimum, which would make the barrier from it too low. In r²SCAN another route's end, with the products placed otherwise, lies 0.27 eV under this one's, so the barrier from there is that much higher. The two paths differ in whether Si6–Si7 changes, so some of the functionals' spread may come from that.", "HSE06": 0.64, "HISS": 0.64, "LC-ωPBE": 0.7, "r²SCAN": 0.25, "r²SCAN+rVV10": -0.09, "RPBE": 1.07}, {"member": "a dangling bond on Si, backed by two Si and one O, at H113, 0.4 Å into the Si from interface 1, the upper (001) face of Si under HfO₂", "note": "In HSE06 and r²SCAN the H that is given off ends bonded to Si93, and not as a free atom. In HSE06 the program warned that an end may lie above its minimum, which would make the barrier from it too low. In HSE06 the path from the end has to climb at least 1.64 eV out of a well past the top, which is more than its barrier. So no rate is given that way. In HSE06 the path passes a well of at least 1.64 eV, so it is more than one step, and only one of its tops was climbed. In HSE06 the path dips at least 1.64 eV under its start on that side of the top, so the barrier from that dip is higher. In HSE06 the path dips at least 0.24 eV under its end on that side of the top, so the barrier from that dip is higher. In r²SCAN the start reacted as it relaxed, so it was relaxed again with Si102–Cl238 held apart, at about a learned potential's distance. It is no minimum, and energies that count from it depend on that distance. In r²SCAN the program warned that the band's barrier is doubtful. In r²SCAN no point of the path is higher than its start, which stands for the top. In r²SCAN the path from the start has to climb at least 1.58 eV out of a well past the top, which is more than its barrier. So no rate is given that way. In r²SCAN the path passes a well of at least 1.58 eV, so it is more than one step, and only one of its tops was climbed. In r²SCAN the path dips at least 0.80 eV under its end on that side of the top, so the barrier from that dip is higher. In r²SCAN another route's end, with the products placed otherwise, lies 0.27 eV under this one's, so the barrier from there is that much higher. An H lies between its bonds at only one of HSE06's and r²SCAN's tops. So r²SCAN's zero-point terms may not suit the hybrids' barriers, and neither the hybrids' rates nor an isotope ratio is given.", "HSE06": 1.22, "HISS": 1.34, "LC-ωPBE": 1.52, "r²SCAN": 0.99, "r²SCAN+rVV10": 0.67, "RPBE": 1.64}], "agreement": {"margin": 0.05, "all methods": {"on_each_member's_sign": {"agree": 2, "disagree": 1}, "on_each_pair's_order": {"agree": 2, "disagree": 0, "too_close_to_tell": 1}}, "HISS against HSE06": {"on_each_member's_sign": {"agree": 3, "disagree": 0}, "on_each_pair's_order": {"agree": 3, "disagree": 0}, "mean_difference": 0.0433, "mean_absolute_difference_as_percent_of_the_mean_size": 3.9, "mean_absolute_difference_in_changes_between_members_as_percent_of_their_mean_size": 14.3}, "LC-ωPBE against HSE06": {"on_each_member's_sign": {"agree": 3, "disagree": 0}, "on_each_pair's_order": {"agree": 2, "disagree": 0, "too_close_to_tell": 1}, "mean_difference": 0.15, "mean_absolute_difference_as_percent_of_the_mean_size": 13.5, "mean_absolute_difference_in_changes_between_members_as_percent_of_their_mean_size": 28.6}, "r²SCAN against HSE06": {"on_each_member's_sign": {"agree": 3, "disagree": 0}, "on_each_pair's_order": {"agree": 3, "disagree": 0}, "mean_difference": -0.337, "mean_absolute_difference_as_percent_of_the_mean_size": 30.2, "mean_absolute_difference_in_changes_between_members_as_percent_of_their_mean_size": 19.0}, "r²SCAN+rVV10 against HSE06": {"on_each_member's_sign": {"agree": 2, "disagree": 1}, "on_each_pair's_order": {"agree": 3, "disagree": 0}, "mean_difference": -0.66, "mean_absolute_difference_as_percent_of_the_mean_size": 59.3, "mean_absolute_difference_in_changes_between_members_as_percent_of_their_mean_size": 21.4}, "RPBE against HSE06": {"on_each_member's_sign": {"agree": 3, "disagree": 0}, "on_each_pair's_order": {"agree": 3, "disagree": 0}, "mean_difference": 0.423, "mean_absolute_difference_as_percent_of_the_mean_size": 38.0, "mean_absolute_difference_in_changes_between_members_as_percent_of_their_mean_size": 1.2}}}, {"quantity": "the reaction energy between the separated reactants and products, in eV", "methods_and_checks": ["Plane-wave PAW DFT, with waves that fade out about a cutoff of 510 eV and end at 561, the one k-point (¼, ¼, ¼) and 0.01 eV of Gaussian smearing. A learned potential proposed each route, and r²SCAN and HSE06 each relaxed its ends and its elastic band, unless a member's note says otherwise. The other hybrids are single points on HSE06's path, and the other functionals on r²SCAN's. Each member has its own lowest route, so the partner atoms can differ, as well as what the series changes. A route has a start and an end. Each is this route's own local minimum, with the reactants or the products side by side, and their lowest form can lie well under it. A site alone was relaxed once from the clean stack's structure, with no search for lower forms. Against 10 measured activation energies of H₂'s reaction with dangling bonds and of the H's loss, with zero-point terms, HSE06 was 0.35 eV off on average (16% of their size). That missed our marks, but beat predicting no change between like cases. The others' mean misses were: HISS 0.36 eV (17%), r²SCAN 0.39 eV (18%). At the Si and Ge of a channel, its barriers counted from H₂ in the gas were on average 0.33 eV too low (21%), and its energies to free an H atom 0.48 eV too high (18%). Some of the measured barriers count from H₂ dissolved in the oxide, which could move that first error by 0.1 eV (6%) either way. Those are all in Si, SiGe, SiC or SiO₂, and no other material's, passivant's or step's energy was checked."], "members": [{"member": "a dangling bond on Si, backed by three Si, at H111, 0.6 Å into the Si from interface 1, the upper (001) face of Si under HfO₂", "note": "In HSE06 and r²SCAN the step between the relaxed ends differs from its name, as Si99–Si100 also breaks. In HSE06 and r²SCAN the H that is given off ends bonded to Si100 and Hf224, and not as a free atom. In r²SCAN the path passes a well of at least 0.22 eV, so it is more than one step, and only one of its tops was climbed. The two paths differ in whether Si100–H239 changes, so some of the functionals' spread may come from that.", "HSE06": 1.51, "HISS": 1.41, "LC-ωPBE": 1.38, "r²SCAN": 1.42, "r²SCAN+rVV10": 1.17, "RPBE": 2.08}, {"member": "a dangling bond on Si, backed by three Si, at H124, 0.7 Å into the Si from interface 2, the lower (001) face of Si under HfO₂", "note": "In HSE06 the step between the relaxed ends differs from its name, as Si6–Si7 also breaks. In HSE06 and r²SCAN the H that is given off ends bonded to Si6 and Hf169, and not as a free atom. In HSE06 the program warned that an end may lie above its minimum, which would make the barrier from it too low. In r²SCAN another route's end, with the products placed otherwise, lies 0.27 eV under this one's, so the barrier from there is that much higher. The two paths differ in whether Si6–Si7 changes, so some of the functionals' spread may come from that.", "HSE06": 0.42, "HISS": 0.25, "LC-ωPBE": 0.15, "r²SCAN": 0.36, "r²SCAN+rVV10": 0.12, "RPBE": 1.03}, {"member": "a dangling bond on Si, backed by two Si and one O, at H113, 0.4 Å into the Si from interface 1, the upper (001) face of Si under HfO₂", "note": "In HSE06 and r²SCAN the H that is given off ends bonded to Si93, and not as a free atom. In HSE06 the program warned that an end may lie above its minimum, which would make the barrier from it too low. In HSE06 the path from the end has to climb at least 1.64 eV out of a well past the top, which is more than its barrier. So no rate is given that way. In HSE06 the path passes a well of at least 1.64 eV, so it is more than one step, and only one of its tops was climbed. In HSE06 the path dips at least 1.64 eV under its start on that side of the top, so the barrier from that dip is higher. In HSE06 the path dips at least 0.24 eV under its end on that side of the top, so the barrier from that dip is higher. In r²SCAN the start reacted as it relaxed, so it was relaxed again with Si102–Cl238 held apart, at about a learned potential's distance. It is no minimum, and energies that count from it depend on that distance. In r²SCAN the program warned that the band's barrier is doubtful. In r²SCAN no point of the path is higher than its start, which stands for the top. In r²SCAN the path from the start has to climb at least 1.58 eV out of a well past the top, which is more than its barrier. So no rate is given that way. In r²SCAN the path passes a well of at least 1.58 eV, so it is more than one step, and only one of its tops was climbed. In r²SCAN the path dips at least 0.80 eV under its end on that side of the top, so the barrier from that dip is higher. In r²SCAN another route's end, with the products placed otherwise, lies 0.27 eV under this one's, so the barrier from there is that much higher. An H lies between its bonds at only one of HSE06's and r²SCAN's tops. So r²SCAN's zero-point terms may not suit the hybrids' barriers, and neither the hybrids' rates nor an isotope ratio is given.", "HSE06": 0.75, "HISS": 0.62, "LC-ωPBE": 0.56, "r²SCAN": 0.63, "r²SCAN+rVV10": 0.38, "RPBE": 1.31}, {"member": "a dangling bond on Si, backed by two Si and one O, at H122, 0.6 Å into the Si from interface 2, the lower (001) face of Si under HfO₂", "note": "In r²SCAN the start reacted as it relaxed, so it was relaxed again with Si4–Cl238 held apart, at about a learned potential's distance. It is no minimum, and energies that count from it depend on that distance. In r²SCAN the H that is given off ends bonded to Si10, and not as a free atom. In r²SCAN the program warned that the band's barrier is doubtful. In r²SCAN no point of the path is higher than its start, which stands for the top. The hybrids' values are single points on r²SCAN's path.", "HSE06": 0.5, "HISS": 0.34, "LC-ωPBE": 0.3, "r²SCAN": 0.38, "r²SCAN+rVV10": 0.13, "RPBE": 1.11}], "agreement": {"margin": 0.05, "all methods": {"on_each_member's_sign": {"agree": 4, "disagree": 0}, "on_each_pair's_order": {"agree": 5, "disagree": 0, "too_close_to_tell": 1}}, "HISS against HSE06": {"on_each_member's_sign": {"agree": 4, "disagree": 0}, "on_each_pair's_order": {"agree": 6, "disagree": 0}, "mean_difference": -0.14, "mean_absolute_difference_as_percent_of_the_mean_size": 17.6, "mean_absolute_difference_in_changes_between_members_as_percent_of_their_mean_size": 6.8}, "LC-ωPBE against HSE06": {"on_each_member's_sign": {"agree": 4, "disagree": 0}, "on_each_pair's_order": {"agree": 6, "disagree": 0}, "mean_difference": -0.198, "mean_absolute_difference_as_percent_of_the_mean_size": 24.8, "mean_absolute_difference_in_changes_between_members_as_percent_of_their_mean_size": 12.2}, "r²SCAN against HSE06": {"on_each_member's_sign": {"agree": 4, "disagree": 0}, "on_each_pair's_order": {"agree": 5, "disagree": 0, "too_close_to_tell": 1}, "mean_difference": -0.0975, "mean_absolute_difference_as_percent_of_the_mean_size": 12.3, "mean_absolute_difference_in_changes_between_members_as_percent_of_their_mean_size": 6.0}, "r²SCAN+rVV10 against HSE06": {"on_each_member's_sign": {"agree": 4, "disagree": 0}, "on_each_pair's_order": {"agree": 5, "disagree": 0, "too_close_to_tell": 1}, "mean_difference": -0.345, "mean_absolute_difference_as_percent_of_the_mean_size": 43.4, "mean_absolute_difference_in_changes_between_members_as_percent_of_their_mean_size": 6.8}, "RPBE against HSE06": {"on_each_member's_sign": {"agree": 4, "disagree": 0}, "on_each_pair's_order": {"agree": 6, "disagree": 0}, "mean_difference": 0.588, "mean_absolute_difference_as_percent_of_the_mean_size": 73.9, "mean_absolute_difference_in_changes_between_members_as_percent_of_their_mean_size": 5.4}}}]}